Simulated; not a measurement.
{"material": "amorphous Sn₇₆Mg₁₉Ga₅ oxide", "nominal_atomic_percent": {"Ga": 1.8, "Mg": 6.82, "O": 64.09, "Sn": 27.29}, "how_its_cells_were_made": "The learned potential PET-MAD-S 1.6 cooled 6 melts of about 102 atoms (starting temperature 3300 to 3700 K) at 73 to 240 K/ps, with its pressure corrected to DFT's, to 45% of their starting temperature, and then to 300 K in a few ps. VASP, in r²SCAN+rVV10 without spin, then relaxed each glass's atoms and volume at 0 K. Springs kept the hot anions from pairing. So fast a quench leaves more disorder than a real glass has, and the composition may really crystallise or unmix.", "cells": 6, "density": {"method": "The volume that VASP's r²SCAN+rVV10 gave after the learned potential's quench.", "known_error": "It was 4% from the measured density (root mean square) in 45 oxide glasses and dense films.", "g_per_cm3": 6.05}, "thermal_conductivity": {"method": "Calculated by the harmonic theory of Allen and Feldman, in r²SCAN+rVV10 without spin, by our plane-wave PAW DFT code. That relaxed each cell's atoms again at its volume, to 0.003 eV/Å, and found its force constants by perturbation theory, at 500 eV and Γ. They were interpolated to 4×4×4 wavevectors, with the long-ranged forces of the Born charges. A mode's diffusivity sums its couplings to the others by the heat flux, and we gave that sum's delta function a Gaussian's standard deviation of 1.1 meV, which is four spacings of the lower half of the modes. The modes have Bose–Einstein statistics, and the structure is frozen at every temperature. Anharmonicity, the long free paths of sound waves, any electrons' heat and a film's interfaces are left out.", "known_error": "It usually reads low, and it failed its check on films. For about 55 bulk oxide glasses at room temperature, it gave a median 0.8 of the measured value, and 0.65 to 1.1 for eight in ten. About a quarter of those were measured as diffusivities, which we multiplied by our own heat capacities. For 19 oxide and nitride films the median was 0.8 too, but that range was 0.5 to 1.6, and it predicted the changes between one laboratory's films no better than assuming none. In–Zn and In–Ga–Zn oxides read 0.45 to 0.75, and no oxide of Hf or Zr could be checked. Other temperatures are nearly unchecked, and the cold values can be much lower still, as Si₃N₄'s was at 100 K.", "numerical_tests": "In tests on three to fourteen oxide cells each, other k-points, a higher cutoff or HSE06 moved the value at 300 K by under 2%. Twice the atoms moved Al₂O₃'s by 2%, and SiO₂'s by −1 ± 8%. VASP's force constants, with our own sum, agreed within 3% in two cells.", "cautions": ["Some of these results are doubtful; see the notes after them."], "at_300_k_w_per_m_k": 0.836, "its_standard_error_over_the_cells": 0.01, "by_cell_at_300_k_w_per_m_k": {"1": 0.808, "2": 0.888, "3": 0.825, "4": 0.855, "5": 0.79, "6": 0.849}, "thermal_diffusivity_at_300_k_mm2_per_s": 0.336, "by_temperature_w_per_m_k": {"100 K": 0.438, "150 K": 0.594, "200 K": 0.704, "250 K": 0.781, "300 K": 0.836, "400 K": 0.902, "500 K": 0.939, "600 K": 0.961}, "notes_on_the_results": {"cautions": ["In cell 2, some interpolated modes away from Γ are imaginary, and are left out."]}}, "minimum_thermal_conductivity": {"method": "Cahill and Pohl's formula, for comparison, with the speeds of sound from Voigt's averages of VASP's r²SCAN+rVV10 elastic constants. For those a learned potential proposed how the ions follow a strain.", "known_error": "For about 75 oxides and nitrides, the value at 300 K was a median 1.0 times the measured one, and 0.7 to 1.6 for eight in ten. Such cells' Young's moduli average about a fifth under the measured ones, so the speeds are probably a tenth low.", "longitudinal_and_transverse_speeds_km_per_s": [5.33, 2.71], "at_300_k_w_per_m_k": 0.98, "at_high_temperature_w_per_m_k": 1.1}, "thermodynamics": {"method": "Our harmonic sums over the same r²SCAN+rVV10 modes of our DFT code, at constant volume.", "known_error": "They weren't checked against measurements. They leave out anharmonicity, expansion, the glass transition and the configurational entropy.", "heat_capacity_j_per_g_k": {"100 K": 0.165, "150 K": 0.252, "200 K": 0.321, "250 K": 0.373, "300 K": 0.411, "400 K": 0.46, "500 K": 0.488, "600 K": 0.505}, "vibrational_entropy_at_300_k_j_per_k_and_mole_of_atoms": 19.2, "zero_point_energy_mev_per_atom": 69.3}, "vibrations": {"method": "Our sums over the same harmonic r²SCAN+rVV10 modes and Allen–Feldman diffusivities of our DFT code, with the cells pooled. A participation ratio is 1 where all atoms share a mode's energy equally.", "known_error": "They weren't checked against measurements. In four cells of various glasses, VASP's wavenumbers agreed within about 5 cm⁻¹ (root mean square). So small a cell describes the lowest band poorly, and overstates a localised mode's participation ratio.", "columns": ["per cent of the modes", "their mean diffusivity in mm²/s", "per cent of the conductivity at 300 K", "their mean participation ratio at Γ", "per cent of the infrared intensity at Γ, by the Born charges of every cell"], "by_wavenumber_per_cm": {"0 to 50": [1.3, 1.112, 5.5, 0.18, 0.2], "50 to 100": [6.3, 0.578, 14.3, 0.27, 0.8], "100 to 150": [9.4, 0.454, 16.4, 0.3, 1.7], "150 to 200": [9.5, 0.397, 14.1, 0.36, 4.1], "200 to 250": [9.1, 0.342, 11.3, 0.4, 6.1], "250 to 300": [8.1, 0.286, 8.0, 0.38, 8.3], "300 to 350": [6.8, 0.248, 5.5, 0.34, 8.9], "350 to 400": [6.6, 0.211, 4.3, 0.31, 7.9], "400 to 450": [6.3, 0.227, 4.0, 0.29, 12.0], "450 to 500": [6.9, 0.249, 4.5, 0.29, 12.9], "500 to 550": [6.3, 0.263, 4.0, 0.28, 11.4], "550 to 600": [5.4, 0.259, 3.1, 0.25, 8.3], "600 to 650": [5.1, 0.22, 2.2, 0.21, 6.0], "650 to 700": [4.7, 0.184, 1.5, 0.18, 4.8], "700 to 750": [4.3, 0.138, 0.9, 0.13, 3.7], "750 to 800": [2.7, 0.079, 0.3, 0.06, 1.9], "800 to 850": [0.9, 0.03, 0.0, 0.03, 0.9], "850 to 900": [0.2, 0.003, 0.0, 0.02, 0.2]}}, "dielectric_response": {"method": "Perturbation theory in r²SCAN+rVV10 by our DFT code, on a shifted 2×2×2 mesh, with the ions' part from the harmonic modes at Γ. One soft mode can dominate that part in a cell, so these are medians over every cell.", "known_error": "These weren't themselves checked against measurements. In 356 oxide cells both constants were a median 2% above those of a method in VASP, whose static constant erred by about 25% against measured oxides. That one was 1.6 to 1.8 times too high for five of nine films with much La or Zr, and only 0.4 to 0.6 of the four highest measured constants, those of Nb₂O₅, SrTa₂O₆, LaLuO₃ and a bismuth borate.", "electronic_dielectric_constant": 4.05, "static_dielectric_constant": 14.1, "mean_born_charges_e": {"Ga": 2.95, "Mg": 2.19, "O": -2.03, "Sn": 4.03}}, "notes_on_the_results": {"remarks": ["1 of the 6 melts showed Bragg peaks at first, and ended amorphous only when cooled again, faster."]}, "run_times": ["r²SCAN+rVV10 relaxation, perturbation theory with a field and Allen–Feldman sums in our DFT code, 6 runs (100 to 103 atoms): 618 to 877 s each on 16 vCPUs (AMD EPYC, Intel Xeon)."]}